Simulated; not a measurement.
{"series": "on amorphous SiO₂ with 4.1 OH per nm²: Si(NCO)₄ loses one NCO after another, the first as it arrives from the gas", "what_changes": "the number of ligands already lost", "about": "These values are gathered from the members' own records, and the series may have further members that aren't given here. A pair of members is compared in the methods that have both. The methods disagree on it if two put it in opposite orders, each by more than any stated margin, and it's otherwise too close to tell if one is within that margin. Signs are counted likewise. A percentage is null where the mean size is within the margin. Agreement between methods doesn't show that they're right.", "quantities": [{"quantity": "the barrier from the lowest earlier minimum on the surface to the saddle, in eV", "methods_and_checks": [{"for": ["0"], "about": "Plane-wave PAW DFT on slabs in VASP 6.6.1, with no zero-point terms. A learned potential proposed the structures, r²SCAN+rVV10 converged them, and any other method is a single point on those. This sort of step missed our check against measurements. Against 4 measured apparent activation energies, of silanes with silica's OH and of water with Al–CH₃, with zero-point terms added, r²SCAN+rVV10 was off by 0.27 eV on average (31% of their mean size), and too low in 2. On the same structures the error was 0.26 eV (30%) in HSE06-D3(BJ), 0.28 eV (33%) in rev-vdW-DF2, 0.48 eV (56%) in RPBE. Of 5 differences over 0.3 eV between those cases, r²SCAN+rVV10 had the right sign in 3, and was off by 0.45 eV (55%) on average. One reference was measured in supercritical CO₂, and one is our slope through two measured rates. No barrier of a metal precursor, or on a nitride, was checked. As a rough test of energies, one molecule's ligand exchanges in r²SCAN+rVV10 released this share of a whole cycle's measured heat, which includes the film's condensation: 72% for Al₂O₃. These checks, and any counts of repeated searches, are from calculations in our DFT code, another code. On our DFT code's structures for 81 cases, VASP's barriers and energies differed from that code's by a mean 0.016 eV in r²SCAN+rVV10 (1.4% of their mean size), by 0.009 eV or less in HSE06-D3(BJ) and RPBE (under 1%), and by 0.031 eV in rev-vdW-DF2 (3%). In the 38 quickest of 64 cases that were repeated whole, r²SCAN+rVV10's values differed by a median 0.013 eV (1%). But three of those searches ended with another path or site, and had values up to fourfold, or 1.5 eV, apart. RPBE has no dispersion term, so can put a state that dispersion binds, as it does a large adsorbed molecule, far too high. The methods' agreement is therefore also counted without it. A value “on a cluster” is a hybrid's on the slab, corrected to the named method on a cluster that is cut from it, and so isn't independent of that hybrid's."}, {"for": ["1"], "about": "Plane-wave PAW DFT on slabs in VASP 6.6.1, with no zero-point terms. A learned potential proposed the structures, r²SCAN+rVV10 converged them, and any other method is a single point on those. This sort of step missed our check against measurements. Against 4 measured apparent activation energies, of silanes with silica's OH and of water with Al–CH₃, with zero-point terms added, r²SCAN+rVV10 was off by 0.27 eV on average (31% of their mean size), and too low in 2. On the same structures the error was 0.26 eV (30%) in HSE06-D3(BJ), 0.28 eV (33%) in rev-vdW-DF2, 0.48 eV (56%) in RPBE. Of 5 differences over 0.3 eV between those cases, r²SCAN+rVV10 had the right sign in 3, and was off by 0.45 eV (55%) on average. One reference was measured in supercritical CO₂, and one is our slope through two measured rates. No barrier of a metal precursor, or on a nitride, was checked. As a rough test of energies, one molecule's ligand exchanges in r²SCAN+rVV10 released this share of a whole cycle's measured heat, which includes the film's condensation: 72% for Al₂O₃. These checks, and any counts of repeated searches, are from calculations in our DFT code, another code. On our DFT code's structures for 81 cases, VASP's barriers and energies differed from that code's by a mean 0.016 eV in r²SCAN+rVV10 (1.4% of their mean size), by 0.009 eV or less in HSE06-D3(BJ) and RPBE (under 1%), and by 0.031 eV in rev-vdW-DF2 (3%). In the 38 quickest of 64 cases that were repeated whole, r²SCAN+rVV10's values differed by a median 0.013 eV (1%). But three of those searches ended with another path or site, and had values up to fourfold, or 1.5 eV, apart. RPBE has no dispersion term, so can put a state that dispersion binds, as it does a large adsorbed molecule, far too high. The methods' agreement is therefore also counted without it."}], "members": [{"member": "0", "note": "Its own record lists a doubt. It lies at whichever site of one amorphous patch its own search chose, so a difference from another member can be that of their sites.", "r²SCAN+rVV10": 1.34, "HSE06-D3(BJ)": 1.41, "rev-vdW-DF2": 1.25, "RPBE": 0.77, "ωB97M-V on a cluster": 1.48}, {"member": "1", "note": "Its first exchange was kept to paired silanols, and so may be at another site than that exchange's own record has. It lies at whichever site of one amorphous patch its own search chose, so a difference from another member can be that of their sites.", "r²SCAN+rVV10": 1.73, "HSE06-D3(BJ)": 1.88, "rev-vdW-DF2": 1.67, "RPBE": 1.73}], "agreement": {"margin": 0.03, "all methods but RPBE and ωB97M-V on a cluster": {"on_each_member's_sign": {"agree": 2, "disagree": 0}, "on_each_pair's_order": {"agree": 1, "disagree": 0}}, "all methods": {"on_each_member's_sign": {"agree": 2, "disagree": 0}, "on_each_pair's_order": {"agree": 1, "disagree": 0}}, "HSE06-D3(BJ) against r²SCAN+rVV10": {"on_each_member's_sign": {"agree": 2, "disagree": 0}, "on_each_pair's_order": {"agree": 1, "disagree": 0}, "mean_difference": 0.11, "mean_absolute_difference_as_percent_of_the_mean_size": 7.2, "mean_absolute_difference_in_changes_between_members_as_percent_of_their_mean_size": 20.5}, "rev-vdW-DF2 against r²SCAN+rVV10": {"on_each_member's_sign": {"agree": 2, "disagree": 0}, "on_each_pair's_order": {"agree": 1, "disagree": 0}, "mean_difference": -0.075, "mean_absolute_difference_as_percent_of_the_mean_size": 4.9, "mean_absolute_difference_in_changes_between_members_as_percent_of_their_mean_size": 7.7}, "RPBE against r²SCAN+rVV10": {"on_each_member's_sign": {"agree": 2, "disagree": 0}, "on_each_pair's_order": {"agree": 1, "disagree": 0}, "mean_difference": -0.285, "mean_absolute_difference_as_percent_of_the_mean_size": 18.6, "mean_absolute_difference_in_changes_between_members_as_percent_of_their_mean_size": 146.2}}}, {"quantity": "the largest rise on the whole way from the reactants to the products, any desorption included, in eV", "methods_and_checks": [{"for": ["0"], "about": "Plane-wave PAW DFT on slabs in VASP 6.6.1, with no zero-point terms. A learned potential proposed the structures, r²SCAN+rVV10 converged them, and any other method is a single point on those. This sort of step missed our check against measurements. Against 4 measured apparent activation energies, of silanes with silica's OH and of water with Al–CH₃, with zero-point terms added, r²SCAN+rVV10 was off by 0.27 eV on average (31% of their mean size), and too low in 2. On the same structures the error was 0.26 eV (30%) in HSE06-D3(BJ), 0.28 eV (33%) in rev-vdW-DF2, 0.48 eV (56%) in RPBE. Of 5 differences over 0.3 eV between those cases, r²SCAN+rVV10 had the right sign in 3, and was off by 0.45 eV (55%) on average. One reference was measured in supercritical CO₂, and one is our slope through two measured rates. No barrier of a metal precursor, or on a nitride, was checked. As a rough test of energies, one molecule's ligand exchanges in r²SCAN+rVV10 released this share of a whole cycle's measured heat, which includes the film's condensation: 72% for Al₂O₃. These checks, and any counts of repeated searches, are from calculations in our DFT code, another code. On our DFT code's structures for 81 cases, VASP's barriers and energies differed from that code's by a mean 0.016 eV in r²SCAN+rVV10 (1.4% of their mean size), by 0.009 eV or less in HSE06-D3(BJ) and RPBE (under 1%), and by 0.031 eV in rev-vdW-DF2 (3%). In the 38 quickest of 64 cases that were repeated whole, r²SCAN+rVV10's values differed by a median 0.013 eV (1%). But three of those searches ended with another path or site, and had values up to fourfold, or 1.5 eV, apart. RPBE has no dispersion term, so can put a state that dispersion binds, as it does a large adsorbed molecule, far too high. The methods' agreement is therefore also counted without it. A value “on a cluster” is a hybrid's on the slab, corrected to the named method on a cluster that is cut from it, and so isn't independent of that hybrid's."}, {"for": ["1"], "about": "Plane-wave PAW DFT on slabs in VASP 6.6.1, with no zero-point terms. A learned potential proposed the structures, r²SCAN+rVV10 converged them, and any other method is a single point on those. This sort of step missed our check against measurements. Against 4 measured apparent activation energies, of silanes with silica's OH and of water with Al–CH₃, with zero-point terms added, r²SCAN+rVV10 was off by 0.27 eV on average (31% of their mean size), and too low in 2. On the same structures the error was 0.26 eV (30%) in HSE06-D3(BJ), 0.28 eV (33%) in rev-vdW-DF2, 0.48 eV (56%) in RPBE. Of 5 differences over 0.3 eV between those cases, r²SCAN+rVV10 had the right sign in 3, and was off by 0.45 eV (55%) on average. One reference was measured in supercritical CO₂, and one is our slope through two measured rates. No barrier of a metal precursor, or on a nitride, was checked. As a rough test of energies, one molecule's ligand exchanges in r²SCAN+rVV10 released this share of a whole cycle's measured heat, which includes the film's condensation: 72% for Al₂O₃. These checks, and any counts of repeated searches, are from calculations in our DFT code, another code. On our DFT code's structures for 81 cases, VASP's barriers and energies differed from that code's by a mean 0.016 eV in r²SCAN+rVV10 (1.4% of their mean size), by 0.009 eV or less in HSE06-D3(BJ) and RPBE (under 1%), and by 0.031 eV in rev-vdW-DF2 (3%). In the 38 quickest of 64 cases that were repeated whole, r²SCAN+rVV10's values differed by a median 0.013 eV (1%). But three of those searches ended with another path or site, and had values up to fourfold, or 1.5 eV, apart. RPBE has no dispersion term, so can put a state that dispersion binds, as it does a large adsorbed molecule, far too high. The methods' agreement is therefore also counted without it."}], "members": [{"member": "0", "note": "Its own record lists a doubt. It lies at whichever site of one amorphous patch its own search chose, so a difference from another member can be that of their sites.", "r²SCAN+rVV10": 1.34, "HSE06-D3(BJ)": 1.41, "rev-vdW-DF2": 1.25, "RPBE": 1.27, "ωB97M-V on a cluster": 1.48}, {"member": "1", "note": "Its first exchange was kept to paired silanols, and so may be at another site than that exchange's own record has. It lies at whichever site of one amorphous patch its own search chose, so a difference from another member can be that of their sites.", "r²SCAN+rVV10": 1.73, "HSE06-D3(BJ)": 1.88, "rev-vdW-DF2": 1.67, "RPBE": 1.73}], "agreement": {"margin": 0.03, "all methods but RPBE and ωB97M-V on a cluster": {"on_each_member's_sign": {"agree": 2, "disagree": 0}, "on_each_pair's_order": {"agree": 1, "disagree": 0}}, "all methods": {"on_each_member's_sign": {"agree": 2, "disagree": 0}, "on_each_pair's_order": {"agree": 1, "disagree": 0}}, "HSE06-D3(BJ) against r²SCAN+rVV10": {"on_each_member's_sign": {"agree": 2, "disagree": 0}, "on_each_pair's_order": {"agree": 1, "disagree": 0}, "mean_difference": 0.11, "mean_absolute_difference_as_percent_of_the_mean_size": 7.2, "mean_absolute_difference_in_changes_between_members_as_percent_of_their_mean_size": 20.5}, "rev-vdW-DF2 against r²SCAN+rVV10": {"on_each_member's_sign": {"agree": 2, "disagree": 0}, "on_each_pair's_order": {"agree": 1, "disagree": 0}, "mean_difference": -0.075, "mean_absolute_difference_as_percent_of_the_mean_size": 4.9, "mean_absolute_difference_in_changes_between_members_as_percent_of_their_mean_size": 7.7}, "RPBE against r²SCAN+rVV10": {"on_each_member's_sign": {"agree": 2, "disagree": 0}, "on_each_pair's_order": {"agree": 1, "disagree": 0}, "mean_difference": -0.035, "mean_absolute_difference_as_percent_of_the_mean_size": 2.3, "mean_absolute_difference_in_changes_between_members_as_percent_of_their_mean_size": 17.9}}}, {"quantity": "the reaction energy, in eV", "methods_and_checks": [{"for": ["0"], "about": "Plane-wave PAW DFT on slabs in VASP 6.6.1, with no zero-point terms. A learned potential proposed the structures, r²SCAN+rVV10 converged them, and any other method is a single point on those. This sort of step missed our check against measurements. Against 4 measured apparent activation energies, of silanes with silica's OH and of water with Al–CH₃, with zero-point terms added, r²SCAN+rVV10 was off by 0.27 eV on average (31% of their mean size), and too low in 2. On the same structures the error was 0.26 eV (30%) in HSE06-D3(BJ), 0.28 eV (33%) in rev-vdW-DF2, 0.48 eV (56%) in RPBE. Of 5 differences over 0.3 eV between those cases, r²SCAN+rVV10 had the right sign in 3, and was off by 0.45 eV (55%) on average. One reference was measured in supercritical CO₂, and one is our slope through two measured rates. No barrier of a metal precursor, or on a nitride, was checked. As a rough test of energies, one molecule's ligand exchanges in r²SCAN+rVV10 released this share of a whole cycle's measured heat, which includes the film's condensation: 72% for Al₂O₃. These checks, and any counts of repeated searches, are from calculations in our DFT code, another code. On our DFT code's structures for 81 cases, VASP's barriers and energies differed from that code's by a mean 0.016 eV in r²SCAN+rVV10 (1.4% of their mean size), by 0.009 eV or less in HSE06-D3(BJ) and RPBE (under 1%), and by 0.031 eV in rev-vdW-DF2 (3%). In the 38 quickest of 64 cases that were repeated whole, r²SCAN+rVV10's values differed by a median 0.013 eV (1%). But three of those searches ended with another path or site, and had values up to fourfold, or 1.5 eV, apart. RPBE has no dispersion term, so can put a state that dispersion binds, as it does a large adsorbed molecule, far too high. The methods' agreement is therefore also counted without it. A value “on a cluster” is a hybrid's on the slab, corrected to the named method on a cluster that is cut from it, and so isn't independent of that hybrid's."}, {"for": ["1"], "about": "Plane-wave PAW DFT on slabs in VASP 6.6.1, with no zero-point terms. A learned potential proposed the structures, r²SCAN+rVV10 converged them, and any other method is a single point on those. This sort of step missed our check against measurements. Against 4 measured apparent activation energies, of silanes with silica's OH and of water with Al–CH₃, with zero-point terms added, r²SCAN+rVV10 was off by 0.27 eV on average (31% of their mean size), and too low in 2. On the same structures the error was 0.26 eV (30%) in HSE06-D3(BJ), 0.28 eV (33%) in rev-vdW-DF2, 0.48 eV (56%) in RPBE. Of 5 differences over 0.3 eV between those cases, r²SCAN+rVV10 had the right sign in 3, and was off by 0.45 eV (55%) on average. One reference was measured in supercritical CO₂, and one is our slope through two measured rates. No barrier of a metal precursor, or on a nitride, was checked. As a rough test of energies, one molecule's ligand exchanges in r²SCAN+rVV10 released this share of a whole cycle's measured heat, which includes the film's condensation: 72% for Al₂O₃. These checks, and any counts of repeated searches, are from calculations in our DFT code, another code. On our DFT code's structures for 81 cases, VASP's barriers and energies differed from that code's by a mean 0.016 eV in r²SCAN+rVV10 (1.4% of their mean size), by 0.009 eV or less in HSE06-D3(BJ) and RPBE (under 1%), and by 0.031 eV in rev-vdW-DF2 (3%). In the 38 quickest of 64 cases that were repeated whole, r²SCAN+rVV10's values differed by a median 0.013 eV (1%). But three of those searches ended with another path or site, and had values up to fourfold, or 1.5 eV, apart. RPBE has no dispersion term, so can put a state that dispersion binds, as it does a large adsorbed molecule, far too high. The methods' agreement is therefore also counted without it."}], "members": [{"member": "0", "note": "Its own record lists a doubt. It lies at whichever site of one amorphous patch its own search chose, so a difference from another member can be that of their sites.", "r²SCAN+rVV10": -0.81, "HSE06-D3(BJ)": -0.87, "rev-vdW-DF2": -0.73, "RPBE": -0.04}, {"member": "1", "note": "Its first exchange was kept to paired silanols, and so may be at another site than that exchange's own record has. It lies at whichever site of one amorphous patch its own search chose, so a difference from another member can be that of their sites.", "r²SCAN+rVV10": 0.49, "HSE06-D3(BJ)": 0.57, "rev-vdW-DF2": 0.45, "RPBE": 0.03}], "agreement": {"margin": 0.03, "all methods but RPBE": {"on_each_member's_sign": {"agree": 2, "disagree": 0}, "on_each_pair's_order": {"agree": 1, "disagree": 0}}, "all methods": {"on_each_member's_sign": {"agree": 1, "disagree": 0, "too_close_to_tell": 1}, "on_each_pair's_order": {"agree": 1, "disagree": 0}}, "HSE06-D3(BJ) against r²SCAN+rVV10": {"on_each_member's_sign": {"agree": 2, "disagree": 0}, "on_each_pair's_order": {"agree": 1, "disagree": 0}, "mean_difference": 0.01, "mean_absolute_difference_as_percent_of_the_mean_size": 10.8, "mean_absolute_difference_in_changes_between_members_as_percent_of_their_mean_size": 10.8}, "rev-vdW-DF2 against r²SCAN+rVV10": {"on_each_member's_sign": {"agree": 2, "disagree": 0}, "on_each_pair's_order": {"agree": 1, "disagree": 0}, "mean_difference": 0.02, "mean_absolute_difference_as_percent_of_the_mean_size": 9.2, "mean_absolute_difference_in_changes_between_members_as_percent_of_their_mean_size": 9.2}, "RPBE against r²SCAN+rVV10": {"on_each_member's_sign": {"agree": 1, "disagree": 0, "too_close_to_tell": 1}, "on_each_pair's_order": {"agree": 1, "disagree": 0}, "mean_difference": 0.155, "mean_absolute_difference_as_percent_of_the_mean_size": 94.6, "mean_absolute_difference_in_changes_between_members_as_percent_of_their_mean_size": 94.6}}}]}